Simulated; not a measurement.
{"formula": "YAl3N4", "space_group": "Cm", "property": "point defect", "of": {"defect": "interstitial Fe"}, "method": {"name": "r²SCAN supercell at one k-point, searched from several starting structures in PBEsol, corrected for its size, and set against HSE06's band edges", "program": "VASP 6.6.1, with our DFT code for the band edges and the permittivity, and pydefect 0.10.1 for the correction", "known_error": "Twenty-nine levels of Ti to Cu, nearly all in tetrahedral semiconductors, were 0.2 eV from measured ones on average, but both in gaps of over 3.5 eV were 0.8 too high; formation energies were 0.5 eV off for Schottky and Frenkel pairs, nearly all in halides, and a like calculation of neutral oxygen vacancies was 0.8 eV off."}, "notes": ["Charges from +4 to −4 were calculated, in a supercell of 72 atoms whose images lie 9.8 Å apart. There, at one mean-value k-point, away from Γ, VASP relaxed 107 defect structures with PBEsol, and then, with r²SCAN, the best at each charge that the defect held. A relaxation stops, often at its first step in the second functional, once it is predicted to gain under 4 meV more in the first or 8 meV in the second, and that gain is counted. One that runs out of steps may have up to 50 meV left. The size correction (after Kumagai and Oba) uses a static permittivity of 9.6 to 11.5 by axis.", "Only its likeliest places were calculated, so a lower one may have been missed. Only the nearest neighbours are listed, so longer bonds may be left out.", "The remaining notes are on the crystal's structure and ground state.", "The gap in r²SCAN is typically 20 to 30% too narrow, by our tests."], "caution": "Some of these results are doubtful; see the notes after them.", "values": {"stable_charges": null, "transition_levels": null, "formation_energy_with_fermi_level_at_valence_band_top_eV": null, "formation_energy_with_fermi_level_in_mid_gap_eV": null}, "structure": {"cell": {"a": 11.845, "b": 3.27, "c": 5.734, "beta": 118.32}, "sites": [["Y", "2a", 0, 0, 0], ["Al", "2a", 0.236, 0, 0.8851], ["Al", "2a", 0.4981, 0, 0.4855], ["Al", "2a", 0.7509, 0, 0.4139], ["N", "2a", 0.0531, 0, 0.6809], ["N", "2a", 0.3038, 0, 0.2897], ["N", "2a", 0.5733, 0, 0.2668], ["N", "2a", 0.7878, 0, 0.784]], "relaxed_in": "r²SCAN", "starting_structure": "an ordered model of a disordered alloy, made by putting other elements into a structure from the Materials Project or the Crystallography Open Database and relaxing it with the learned potential PET-OMat"}, "ground_state": {"method": "r²SCAN", "program": "our DFT code", "energy_above_hull_meV_per_atom": 276, "magnetic_order": "none"}, "notes_on_the_results": {"notes": ["The band edges are HSE06's, by our DFT code, 3.7 eV apart. Aligned by the mean electrostatic potential, HSE06's valence-band top lies 0.68 eV below r²SCAN's, and its conduction-band bottom 0.03 eV above r²SCAN's, whose gap is 3.00 eV with the supercell's settings. Unless it is said below, a deep level stays put while those edges move, so its depth changes by that edge's shift.", "The defect's levels aren't settled, since at a charge of +4 the whole cell rearranged. Started from the same rearrangement, the perfect supercell gains nothing that matters in PBEsol, so the rearrangement is the defect's own, and reaches too far for this cell.", "The study goes on without counting those runs of the defect, so none of the numbers below is settled. As the Fermi level rises through the gap, the defect's charge goes from +3 to +2, then −1, then −3. (+3/+2) lies 0.76 eV above the valence-band top and 2.95 eV below the conduction-band bottom. (+2/−1) lies 2.58 eV above the valence-band top and 1.13 eV below the conduction-band bottom. It takes more than one electron at once (negative U), and there the charge +1 lies 0.15 eV higher and 0 lies 0.64 eV higher. (−1/−3) lies 3.52 eV above the valence-band top and 0.19 eV below the conduction-band bottom. It takes more than one electron at once (negative U), and there the charge −2 lies 0.36 eV higher.", "At a charge of +2, it has 6 N at 1.97 to 2.34 Å and 3 Al at 2.24 to 2.28 Å. At a charge of +3, with one unpaired electron and 92% of the atoms' spin on one Fe, it has 6 N at 1.93 to 2.34 Å and 3 Al at 2.26 to 2.32 Å. At a charge of −1, with one unpaired electron and 81% of the atoms' spin on one Fe, it has 2 N at 1.91 to 2.10 Å and 1 Al at 2.26 Å, and 2 N atoms have moved 0.7 to 0.8 Å off their sites. At a charge of −3, with three unpaired electrons and 73% of the atoms' spin on one Fe, it has 2 N at 1.92 to 2.18 Å and 1 Al at 2.31 Å, and 2 N atoms have moved 1.0 to 1.2 Å off their sites.", "Formation energy, not settled: 2.55 eV with the Fermi level in mid-gap (−1.92 eV at the valence-band top and 2.50 eV at the conduction-band bottom), under the conditions of growth that favour the defect most, with a chemical potential, counted from the element at 0 K, of 0.00 eV for Fe, in equilibrium with elemental Fe. Where the energy is below zero, the defect would form until it had moved the Fermi level.", "At a charge of +1 the defect can capture a hole from the valence-band top, which frees 2.73 eV. Its luminescence isn't settled, since its levels aren't, so these numbers are only for information. The atoms then move, by 2.5 amu^½ Å in mass-weighted distance, and give 0.92 eV to phonons, so the emission peaks at 1.81 eV. Of that relaxation, 0.23 eV is the correction for the cell's size, mostly for the ions' polarisation beyond it. The motion and its forces are only those within the cell. By the forces that set off that motion, the phonons' mean energy is 61 meV, and so the Huang–Rhys factor is 15. That makes the band 0.56 eV wide at half its height in the cold, and 0.61 eV at 300 K. The two states' parabolas cross 0.88 eV up, which is the classical barrier to capture without light. Any error in HSE06's gap passes into these energies. This capture is at the level (+2/+1), 2.73 eV above the valence-band top and 0.98 eV below the conduction-band bottom. That isn't among the levels above, since the state at a charge of +1 misses being stable by 0.15 eV where it comes nearest. In that state, with one unpaired electron and 81% of the atoms' spin on one Fe, it has 5 N at 1.96 to 2.19 Å and 3 Al at 2.24 to 2.31 Å.", "At a charge of +4, −2, −3 and −4 at least one starting structure didn't settle, or rearranged the whole cell, and is left out. Where Fe has a partly filled d or f shell, its levels are less sure, since r²SCAN misplaces such a shell. That near the conduction-band bottom, and at so high a charge, (−1/−3) may not lie in the gap at all, given the error of the correction for the cell's size.", "These further numbers aren't settled. Another state at a charge of +4 isn't counted, since the whole cell rearranged. If it is counted, then by r²SCAN's own states, at +4, +3, +2, +1, 0, −1, −2, −3 and −4, (+4/+3) lies 0.71 eV above the valence-band top.", "No functional gave this defect settled charges or levels, so there are none to compare."]}, "run_times": {"this_property": ["Our DFT code, r²SCAN single point (8 atoms, 96 k-points): 4 s on 4 vCPUs (AMD EPYC).", "Our DFT code, HSE06 single point with band energies (8 atoms, 108 k-points, bands at 3 k-points): 39 s on 16 vCPUs (AMD EPYC).", "Our DFT code, r²SCAN single point with band energies (8 atoms, 225 k-points, bands at 4 k-points): 8 s on 4 vCPUs (AMD EPYC).", "Our DFT code, r²SCAN DFPT Γ-point phonons, permittivity and Born charges with their ground state (8 atoms, 96 k-points, further k-points of its own for the field's response): 10 s on 16 vCPUs (AMD EPYC).", "pydefect, finite-size charge corrections, 110 runs: 2 to 4 s each on 4 vCPUs (AMD EPYC), summing to 4.8 min.", "Its runs, timed or not, include those on the perfect crystal, and any on an element, but not those behind its hull of competing phases."]}}